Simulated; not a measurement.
{"formula": "Pb2CrF7", "space_group": "P2_1/c", "property": "lattice thermal conductivity", "of": {"temperature_K": 600}, "method": {"name": "the phonons' Boltzmann equation with three-phonon, four-phonon and isotope scattering but none by spins, and wave-like tunnelling between branches, on forces from r²SCAN+U", "program": "The DFT code, phono3py 4.13 and FourPhonon 1.3, with our own scripts for the force constants", "known_error": "In our tests near 300 K, some in PBEsol, crystals that were too anharmonic for this method or had imaginary modes came out at 0.3 to 4 times the measured value."}, "notes": ["The forces are those of the ferromagnetic state that was calculated, at 0 K. Heat that the spins carry is left out, and so is their scattering of phonons. That scattering would lower the lattice's part, above all where the spins are disordered. In our test at 300 K, MnF₂, MnO and MnTe, and NiO and Fe₂O₃ with a U, came out at 0.7 to 1.4 times their measured conductivities, but Cr₂O₃ at 3.4 times.", "An element's sites are numbered in the order in which the structure lists them.", "Wavevectors q are in the reciprocal axes of the conventional cell.", "The vibrations are calculated without spin–orbit coupling, which can shift them with such heavy atoms.", "The remaining notes are on the crystal's structure and ground state.", "In our tests on five chlorides and bromides, the gap in r²SCAN with a U was up to 1.5 eV too narrow. We have tested no fluoride, whose gap may be several eV too narrow.", "With spin–orbit coupling a gap in r²SCAN+U is usually too narrow, so it needn't be nearer the real one than the gap without.", "r²SCAN+U can choose the wrong magnetic order, or give one to a crystal that really has none."], "caution": "Some of these results are doubtful; see the notes after them.", "values": {"conductivity_W_per_m_K": null}, "structure": {"cell": {"a": 5.47, "b": 11.262, "c": 9.47, "beta": 91.2}, "sites": [["Pb", "4e", 0.2181, 0.1896, 0.0558], ["Pb", "4e", 0.241, 0.5606, 0.1376], ["Cr", "4e", 0.3008, 0.6329, 0.7055], ["F", "4e", 0.04, 0.7403, 0.7566], ["F", "4e", 0.0862, 0.0022, 0.1964], ["F", "4e", 0.1178, 0.1125, 0.505], ["F", "4e", 0.2103, 0.674, 0.5161], ["F", "4e", 0.4029, 0.5952, 0.8948], ["F", "4e", 0.4421, 0.0352, 0.8565], ["F", "4e", 0.471, 0.2368, 0.288]], "relaxed_in": "r²SCAN+U (U = 1 eV on Cr)", "starting_structure": "a measured one from the Crystallography Open Database"}, "ground_state": {"method": "r²SCAN+U", "program": "dft", "energy_above_hull_meV_per_atom": 0, "magnetic_order": "ferromagnetic", "kind_of_order_is_decided_in_this_method": false}, "notes_on_the_results": {"notes": ["The conductivity isn't settled, since at 600 K the calculated widths of its phonons are on average 24.8% of their frequencies, counting none as over 100%, and we trust this perturbation theory only up to 8%. Without four-phonon scattering, whose calculated rates are unsure once they are so high, the mean width would be 14.3%. The fitted force constants give no imaginary phonon.", "The solution itself came to 0.68 W/(m K), as a mean over directions. That and the figures below may be far off, and count as no values. In our tests, crystals that were too anharmonic mostly came out at 0.4 to 0.9 times their measured conductivities, but CuI at 4 times. The force constants were fitted to the forces in 70 randomly displaced supercells, with Born charges found by perturbation theory with PBEsol+U, on the crystal as relaxed in that, with a U of 2.8 eV on Cr.", "By direction, the solution came to 0.71 W/(m K) along a, 0.69 along b and 0.64 along c, and its principal values are 0.58, 0.69 and 0.77. The lowest lies 35° from c.", "The heat capacity is 2.74 MJ/(m³ K). In displacements as large as classical thermal motion's, the cubic forces are 28% of the harmonic ones. The strongest bonds set that figure, which says little of a loosely held atom. Over all the modes, most of which carry little heat, the phonons' widths are on average 24.8% of their frequencies, and would be 14.3% without four-phonon scattering. Four-phonon collisions make 42% of the scattering of those that carry the heat.", "Half of the heat is carried by phonons below 36 cm⁻¹, and nine tenths below 427, in a spectrum that reaches 576 and whose widest gap runs from 354 to 407. Half is carried by free paths of over 0.43 nm, in modes that hold 1.8% of the heat capacity. Half is carried by phonons that are faster than 1.2 km/s, and half by those that live longer than 0.39 ps. These medians follow whichever modes still carry the heat, so more scattering can raise them.", "By frequency, in steps of 100 cm⁻¹ from zero, the shares of the heat are 68, 9, 9, 3, 5 and 6%. By branch, counted from the lowest at each wavevector, the first 6 carry 22, 13, 13, 3, 3 and 2%, and the other 114 together 45%.", "These are the 8 modes with the largest shares of the heat on this mesh of 105 wavevectors, each with its number of equivalent wavevectors, its frequency, speed and lifetime, and their joint share: branch 3 at q = (1/7, 0, 0), ×2, 28 cm⁻¹, 3.1 km/s, 1.8 ps, 5.0%; branch 3 at q = (0, 0, 1/5), ×2, 17 cm⁻¹, 3.1 km/s, 2.2 ps, 4.6%; branch 1 at q = (0, 0, 1/5), ×2, 13 cm⁻¹, 1.9 km/s, 4.5 ps, 3.4%; branch 1 at q = (1/7, 0, 0), ×2, 14 cm⁻¹, 1.5 km/s, 5.0 ps, 3.1%; branch 1 at q = (0, 1/3, 1/5), ×4, 11 cm⁻¹, 1.9 km/s, 1.1 ps, 2.3%; branch 1 at q = (1/7, 0, 1/5), ×2, 14 cm⁻¹, 1.3 km/s, 5.7 ps, 2.3%; branch 1 at q = (1/7, 1/3, 1/5), ×4, 20 cm⁻¹, 1.8 km/s, 1.5 ps, 2.2%; branch 2 at q = (1/7, 0, −1/5), ×2, 17 cm⁻¹, 1.5 km/s, 3.1 ps, 1.6%. The modes nearest Γ also stand for the longer waves that the mesh misses, so their shares, and those of the lowest frequencies, depend on the mesh. The four-phonon rates are sampled at random, so the lifetime and share of a mode that is scattered mostly that way can be far off.", "It would be 12% higher without four-phonon scattering, the same with one isotope of each element, and the same by relaxation times, which treat every collision as resisting the flow. Tunnelling between modes gives 87% of it, or 0.59 W/(m K), which is left out of the shares of the heat above. In grains of 100 nm, whose walls scatter every phonon, it is 0.68 W/(m K), or 100% as much. That includes 0.59 W/(m K) of tunnelling, which was calculated again with the walls' scattering added to the modes' widths. Of the heat in those grains, tunnelling aside, half is carried below 38 cm⁻¹ and nine tenths below 430, and the lowest three branches carry 47%. With tunnelling, the conductivity within such a grain is 0.70 W/(m K) along a, 0.69 along b and 0.64 along c. Tunnelling isn't calculated again for the mean values without four-phonon scattering and with one isotope of each element, but is held at 0.59 W/(m K).", "By the fitted force constants, the lowest optical mode at Γ is 22 cm⁻¹, with 54% of its kinetic energy on Pb (41% on Pb2 and 13% on Pb1) and 41% on F (17% on F6); and the lowest mode of the waves that double the cell, at q = (1/2, 0, 0), is 8 cm⁻¹, with 51% of its kinetic energy on Pb (41% on Pb1 and 10% on Pb2) and 44% on F (15% on F7 and 13% on F4). Under 40 cm⁻¹ the fit can be off by tens of cm⁻¹, and can hide a weak instability. A mode can be low because its atoms are heavy, so these shares needn't show which atom is held most loosely.", "At 600 K its phonons are strongly damped. Heat then also shifts their frequencies, which is left out, and can change the value by a third or more.", "A separate calculation of its harmonic spectrum, by frozen waves, found no imaginary mode at its own wavevectors.", "The remaining notes are on the crystal's structure and ground state.", "The magnetic order is undecided, since the lowest states are too close to rank with confidence.", "The gap depends on the order: in r²SCAN+U and on the same k-points, another state, with opposed spins and no net moment, has a gap that is 0.18 eV wider.", "The ground state's band edges weren't searched for again with spin–orbit coupling, so its gap with that may be too wide."]}, "run_times": {"this_property": ["Drawing of randomly displaced supercells: 4 s on 4 vCPUs (AMD EPYC).", "r²SCAN+U single point, 74 runs (spin-polarised): from 21 s (120 atoms, 2 k-points) to 3.7 min (200 atoms, 4 k-points) on 16 vCPUs, summing to 1.9 h.", "PBEsol+U single point (40 atoms, 20 k-points, spin-polarised): 18 s on 16 vCPUs (Intel Xeon).", "PBEsol+U relaxation, 3 runs (40 atoms, spin-polarised): from 17 s (24 k-points, 2 steps) to 61 s (20 k-points, 11 steps) on 16 vCPUs (Intel Xeon), summing to 2.0 min.", "PBEsol+U single point with band energies, 2 runs (40 atoms, 84 k-points, spin-polarised): 55 s (bands at 5 k-points) and 78 s (bands at 58 k-points) on 16 vCPUs (Intel Xeon).", "PBEsol+U DFPT permittivity and Born charges with their ground state (40 atoms, 24 k-points, further k-points of its own for the field's response, spin-polarised): 2.0 min on 16 vCPUs (Intel Xeon).", "phono3py and FourPhonon, phonon Boltzmann transport with three-phonon scattering and randomly sampled four-phonon processes, after a fit of force constants to given forces (40 atoms, 105 three-phonon q-points): 17 min on 16 vCPUs (AMD EPYC).", "Together these used 37 vCPU-hours."]}}